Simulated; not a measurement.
{"formula": "MnNbTe4", "space_group": "P2/m", "property": "magnetocrystalline anisotropy and orbital moments", "method": {"name": "r²SCAN with spin–orbit coupling, in the projected form, by second variation, summed by tetrahedra", "program": "dft", "known_error": "On 20 ferromagnetic metals in our tests, given their measured structures and orders, it had the measured easy direction for 16 and the anisotropy constant within a factor of two for 10, but another order can reverse its sign. r²SCAN has no unique form for spins that can tilt. On 60 random magnets with small cells, in the DFT code but with smearing, older PAW data and coarser k-meshes, the spin–orbit part in its multicollinear form, which we trust less, differed from the projected form's by a median of 21%, and had the other sign for 6. In the projected form, second variation came within 10% of self-consistent runs for 56 of the 58 of those that had both."}, "notes": ["These values belong to the calculated collinear order, which may well not be the real one, and another order would have others.", "The anisotropy field is 2K/M, the magnetic hardness is √(K/μ₀M²), and the bound on the energy product is for a coercivity as large as that field.", "The anisotropy is for 0 K, and includes the dipolar energy. We haven't tested the orbital moments against measurements.", "An element's sites are numbered as they come in the structure.", "The remaining notes are on the crystal's structure and ground state.", "r²SCAN+rVV10 can give a metal moments that are too large, or that the real one lacks, and can choose the wrong order."], "caution": "The crystal's structure or ground state is in some doubt; see the notes after the results.", "structure": {"cell": {"a": 6.834, "b": 3.802, "c": 6.391, "beta": 90.52}, "sites": [["Mn", "1a", 0, 0, 0], ["Nb", "1e", 0.5, 0.5, 0], ["Te", "2m", 0.3337, 0, 0.2661], ["Te", "2n", 0.1604, 0.5, 0.752]], "relaxed_in": "r²SCAN+rVV10", "starting_structure": "a calculated one from the Alexandria database"}, "values": {"anisotropy_constant_MJ_per_m3": 0.95, "anisotropy_energy_meV_per_magnetic_atom": 0.49, "easy_axis": "b", "hard_axis": "[2 0 −3]", "direction_is_clear_of_the_k_point_error": true, "anisotropy_field_T": 8.2, "magnetic_hardness_parameter": 3.74, "bound_on_the_energy_product_kJ_per_m3": 17, "spin_magnetisation_T": 0.29, "orbital_moments_μB": {"spins along b": {"Mn": 0.054, "Nb": -0.027, "Te1": 0.026, "Te2": 0.022}, "spins along [403]": {"Mn": 0.055, "Nb": -0.019, "Te1": 0.007, "Te2": 0.034}}}, "ground_state": {"method": "r²SCAN+rVV10", "program": "dft", "energy_above_hull_meV_per_atom": 65, "magnetic_order": "ferromagnetic", "kind_of_order_is_decided_in_this_method": false}, "notes_on_the_results": {"notes": ["Spin–orbit coupling is added to the collinear state by second variation. In r²SCAN the spin moments within atomic spheres are Mn 3.83, Nb 0.68, Te1 −0.12, Te2 −0.12 μB. The magnetic atoms are taken to be those of Mn and Nb.", "The easiest direction is b. Spins along [403] cost 0.49 meV per magnetic atom more, and along [2 0 −3], the hardest, 0.85. The barrier between the first two is K = 0.95 MJ/m³, to within about 0.10 from the k-points and how they are summed.", "In meV per magnetic atom, the energy along [403] less that along b is made of +0.42 from spin–orbit coupling in second variation with smearing, +0.06 from removing the smearing and +0.02 from the dipolar fields between the atoms (without a sample's shape). Half the change in each element's spin–orbit energy is Mn +0.07, Nb −0.08, Te +0.36. That splits what two elements cause together equally between them, and would add up to the first part if second order were exact.", "Orbital moments are means over a site's atoms, projected on orthogonalised (Löwdin) atomic orbitals, in second variation, and positive where parallel to the atom's spin.", "The dipolar part is summed over the spin density of the run without spin–orbit coupling. It leaves out each atom's field on itself, taking an atom to be all the points that lie nearest to it.", "In its projected form, r²SCAN sees the spin density only along the direction that is being tested, so a tilt of the spins away from that direction has no exchange field.", "The finest k-mesh has 5,832 points. The directions' energies are summed on it by tetrahedra, which have no smearing but converge more slowly with the k-mesh. The density, the spin and orbital moments and the elements' shares have a Gaussian smearing of 0.1 eV. The PAW data and the cutoff, of 528 eV, are the defaults of the DFT code.", "The remaining notes are on the crystal's structure and ground state.", "The magnetic order is undecided, since the lowest states are too close to rank with confidence."]}, "run_times": {"this_property": ["r²SCAN single point (6 atoms, 216 k-points, spin-polarised): 29 s on 4 vCPUs (Intel Xeon).", "NumPy and SciPy, dipolar sum over the spin density: 4 s on 4 vCPUs (Intel Xeon).", "r²SCAN single point with force-theorem magnetic anisotropy, continued from the converged state, 2 runs (6 atoms, 216 k-points, spin-polarised): 3.9 min (1,728-point k-mesh for the non-self-consistent bands) and 12 min (5,832-point k-mesh for the non-self-consistent bands) on 4 vCPUs (Intel Xeon).", "Together these used 64 vCPU-minutes."]}}